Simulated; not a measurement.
{"formula": "Rb2LaMg3F12", "space_group": "R-3m", "property": "magnetic ground state among collinear orders", "method": {"name": "r²SCAN", "program": "dft", "known_error": "On oxides and halides that come out as metals without a U in our tests, it told rightly whether a magnet has a net moment or is an antiferromagnet in 25 of 44, and gave moments to 32 of 38 that have no magnetic order. Its competing phases and elements may have used any of our builds. Put on one zero, their energies agreed within 0.13 meV per atom in nine of ten, but about one magnetic run in fifty ended in another state."}, "notes": ["The moments are spins alone, and a site's is that within a sphere whose radius is about 0.4 of its atom's shortest bond.", "A label such as F1 counts that element's sites, in the structure's order.", "r²SCAN can give a metal moments that are too large, or that the real one lacks, and can choose the wrong order."], "caution": "Some of these results are doubtful; see the notes after them.", "structure": {"cell": {"a": 7.457, "c": 16.513}, "sites": [["Rb", "6c", 0, 0, 0.3972], ["La", "3a", 0, 0, 0], ["Mg", "9d", 0.5, 0, 0.5], ["F", "18h", 0.1225, 0.8775, 0.1445], ["F", "18h", 0.1542, 0.8458, 0.7137]], "relaxed_in": "r²SCAN", "starting_structure": "a calculated one from the Alexandria database"}, "values": {"magnetic_order": "ferromagnetic", "kind_of_order_is_decided_in_this_method": false, "net_moment_μB_per_formula_unit": 1.0, "magnetisation_T": 0.044, "site_moments_μB": {"F1": 0.04, "F2": 0.13}, "spin_polarisation_at_fermi_level_percent": -100, "whole_band_gap_of_the_insulating_spin_eV": 7.22, "list_of_orders": [{"order": "parallel spins", "energy_meV_per_magnetic_atom": 0}, {"order": "no moments", "energy_meV_per_magnetic_atom": 16.6}]}, "ground_state": {"method": "r²SCAN", "program": "dft", "energy_above_hull_meV_per_atom": 82}, "notes_on_the_results": {"notes": ["A rougher run with slight opposed spins ended close enough in energy to parallel spins that those may not be the lowest, so the kind of order isn't decided.", "By their coarse meshes of k-points, the list's energies can be several meV off.", "The polarisation is averaged over about 0.1 eV, and is negative since it favours the minority spin.", "This is the lowest state found from seven collinear starts. The list's distances and energies, per magnetic atom, are from rougher runs with fewer k-points, on the structure relaxed from parallel spins. With the full k-points, and relaxed only where that promised a gain, the best other state lies 16.6 meV per magnetic atom higher. One rougher run, whose opposed spins are slight within the atomic spheres, ended 6.4 meV per magnetic atom above parallel spins, and isn't counted among the other states. So parallel spins may lead by less or not at all. The atoms that count as magnetic here are half of the F.", "The ground state's Fermi level lies less than 0.1 eV below a gap of about 6.8 eV, with 1 hole between them for every 18 atoms. It is a half-metal, with its gap in the majority spin. The crystal's carriers and moments are those of holes in its anions' p bands. A functional without exact exchange spreads such holes too far, and so can a hybrid on the same symmetric structure. A real crystal would probably trap them, on single anions or in bonds between two, and not be a magnetic metal."]}}